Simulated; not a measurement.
{"formula": "Pd3Pt2Cu6", "space_group": "R-3m", "property": "optical response and colour of a metal", "method": {"name": "r²SCAN", "program": "dft", "known_error": "In our tests on 21 metals, its reflectance near 633 nm missed the measured one by 4 percentage points in the median, but by 19 to 28 in copper, TiN and AuAl₂, and in an earlier test by 38 in VN."}, "notes": ["The spectrum is that of independent particles, without local fields or spin–orbit coupling. The free electrons' damping isn't calculated, but taken as 0.1 eV. The transitions between bands are smeared by 0.1 eV, and their lifetimes, which would smooth peaks and dips, are left out.", "A reflectance is a flat surface's at normal incidence, and the colour is that of its mirror reflection in daylight. They and ε are means over polarisations. The film is free-standing and has that mean ε, and the sunlight is AM1.5G. The sphere is far smaller than the wavelength, and a value for a range is a mean over photon energy.", "r²SCAN puts the filled d bands of Cu too high, so any transitions from them begin too low, in a true metal by some tenths of an eV.", "The lowest plasmon is taken as the first energy at which ε₁ rises through zero with an ε₂ under 2, or under 5 if that zero is sharp."], "values": {"unscreened_plasma_energy_of_free_electrons_eV": 6.35, "least_unscreened_plasma_energy_over_polarisations_eV": 4.59, "polarisation_of_plasmon_and_onset": "across c", "lowest_plasmon_eV": null, "interband_onset_eV": null, "reflectance_percent": {"450 nm": 59, "550 nm": 64, "633 nm": 68, "650 nm": 69}, "permittivity_at_633_nm": {"ε1": -12, "ε2": 16}, "interband_ε2": {"0.5 eV": 79, "0.75 eV": 52, "1 eV": 36, "1.25 eV": 28, "1.5 eV": 22, "2 eV": 16, "3 eV": 9.7, "5 eV": 5.1}, "plasmonic_quality_−ε1/ε2_at_633_nm": 0.75, "colour_CIELAB": {"L*": 84, "a*": 1, "b*": 5, "C*": 5}, "sunlight_absorbed_by_an_opaque_piece_percent": 28, "daylight_through_a_10_nm_film_percent": 27, "width_of_hyperbolic_range_eV": 0.0, "absorption_of_a_small_sphere_in_water_um2_per_um3": {"400 to 700 nm": 19, "700 to 1350 nm": 3.6}, "mean_interband_ε2_from_800_to_2500_nm": 40}, "structure": {"cell": {"a": 2.7, "c": 69.597}, "sites": [["Pd", "3a", 0, 0, 0], ["Pd", "6c", 0, 0, 0.2726], ["Pt", "6c", 0, 0, 0.4552], ["Cu", "6c", 0, 0, 0.091], ["Cu", "6c", 0, 0, 0.1806], ["Cu", "6c", 0, 0, 0.3637]], "relaxed_in": "r²SCAN", "starting_structure": "a calculated one from the Alexandria database"}, "ground_state": {"method": "r²SCAN", "program": "dft", "energy_above_hull_meV_per_atom": 37, "magnetic_order": "none"}, "notes_on_the_results": {"notes": ["The free electrons' plasma energy is 6.35 eV (7.1 across c and 4.6 along c). The plasmon is given for light polarised across c, where the crystal conducts best. That polarisation's ε₁ first rises through zero at 8.64 eV, but with an ε₂ of 2.9 that is too damped to count as a plasmon. With such a loss a zero counts only if its width is under a fifth of its energy, and this one's width is more than that energy. That polarisation has no plasmon up to 24 eV.", "For light polarised across c, the ε₂ of the transitions between bands is already over 1 at 0.3 eV, the lowest energy that is looked at, so no onset is given.", "The absorption of a small sphere of it in water has no strong, clear peak between 0.5 and 5 eV, but rises to 87 μm² per μm³ by 5 eV. The sphere's plasmon needs ε₁ near −3.5 and a small ε₂.", "From 7.50 eV to 8 eV, the highest that is looked at, ε₁ is negative for one polarisation and positive for another. But to count as hyperbolic it has to be larger in size than ε₂ in both, and no such range is 0.05 eV wide. Within that stretch it comes nearest at 7.79 eV, where ε is −0.24 + 3.2i across c and 0.21 + 2.8i along c."]}, "run_times": {"this_property": ["r²SCAN single point with independent-particle optics (11 atoms, 512 k-points, 181 bands, k·p interpolation between the k-points): 2.5 min on 4 vCPUs (AMD EPYC)."]}}